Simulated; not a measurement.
{"formula": "Li4Al3Ge3O12Cl", "space_group": "P-43n", "property": "lattice thermal conductivity", "of": {"temperature_K": 600}, "method": {"name": "the phonons' Boltzmann equation with three-phonon, four-phonon and isotope scattering, and wave-like tunnelling between branches, on forces from r²SCAN", "program": "The DFT code, phono3py 4.13 and FourPhonon 1.3, with our own scripts for the force constants", "known_error": "In our test of r²SCAN near 300 K on 7 crystals with such strongly damped phonons, it was typically a factor of 1.4 from the measured value, and mostly too low."}, "notes": ["The crystal is taken as perfectly ordered, and any mixing of its elements on one kind of site, as in a solid solution, would usually lower the conductivity, and greatly if their masses differ widely.", "The conductivity is a mean over directions, for the perfect lattice as it is at 0 K, whether or not that survives to this temperature.", "The force constants were fitted to the forces in 32 randomly displaced supercells, with Born charges found by perturbation theory with r²SCAN.", "The strongest bonds set the cubic forces' share, which says little of a loosely held atom.", "The carriers' medians are weighted by the heat that each mode carries, and that of the free path needn't be the product of the other two. These medians follow whichever modes still carry the heat, so more scattering can raise them.", "Branches are counted from the lowest at each wavevector.", "The phonons' mesh has 125 wavevectors, and a listed mode's share of the heat is that of all its equivalent wavevectors together. The modes nearest Γ also stand for the longer waves that the mesh misses, so their shares, and those of the lowest frequencies, depend on the mesh. The four-phonon rates are sampled at random, so the lifetime and share of a mode that is scattered mostly that way can be far off.", "Tunnelling between branches is in the conductivity, and is left out of the shares of the heat and of the medians.", "Wavevectors q are in the reciprocal axes of the conventional cell.", "The remaining notes are on the crystal's structure and ground state.", "The gap in r²SCAN is typically 20 to 30% too narrow, by our tests."], "caution": "Some of these results are doubtful; see the notes after them.", "values": {"conductivity_W_per_m_K": 3.7, "isotopically_pure_conductivity_W_per_m_K": 3.7, "conductivity_in_100_nm_grains_W_per_m_K": 2.7, "frequency_below_which_heat_is_carried_in_100_nm_grains_cm-1": {"50%": 60, "90%": 128}, "percent_of_heat_by_the_lowest_three_branches_in_100_nm_grains": 73, "lattice_thermal_diffusivity_mm2_per_s": 1.4, "isochoric_heat_capacity_MJ_per_m3_K": 2.69, "heat_carriers": {"median_free_path_nm": 33, "median_speed_km_per_s": 2.9, "median_lifetime_ps": 11, "percent_of_heat_capacity_that_carries_half_the_heat": 0.61}, "frequency_below_which_heat_is_carried_cm-1": {"50%": 49, "90%": 95}, "percent_of_heat_by_frequency_cm-1": {"0 to 40": 34, "40 to 60": 26, "60 to 80": 23, "80 to 100": 8, "100 to 120": 1, "120 to 140": 2, "140 to 160": 1, "160 to 180": 1, "over 180": 4}, "percent_of_heat_by_branch": {"1": 33, "2": 33, "3": 15, "4": 5, "5": 2, "6": 3, "7 to 138": 9}, "modes_that_carry_the_most_heat": [{"branch": 1, "at": "q = (1/5, 0, 0)", "equivalent_wavevectors": 6, "frequency_cm-1": 28, "speed_km_per_s": 3.6, "lifetime_ps": 43, "percent_of_heat": 10.5}, {"branch": 2, "at": "q = (1/5, 0, 0)", "equivalent_wavevectors": 6, "frequency_cm-1": 28, "speed_km_per_s": 3.6, "lifetime_ps": 43, "percent_of_heat": 10.5}, {"branch": 2, "at": "q = (1/5, 1/5, 0)", "equivalent_wavevectors": 12, "frequency_cm-1": 40, "speed_km_per_s": 3.4, "lifetime_ps": 20, "percent_of_heat": 7.7}, {"branch": 1, "at": "q = (1/5, 1/5, 0)", "equivalent_wavevectors": 12, "frequency_cm-1": 28, "speed_km_per_s": 2.5, "lifetime_ps": 29, "percent_of_heat": 6.2}, {"branch": 1, "at": "q = (2/5, 1/5, 0)", "equivalent_wavevectors": 24, "frequency_cm-1": 50, "speed_km_per_s": 3.2, "lifetime_ps": 11, "percent_of_heat": 5.5}, {"branch": 2, "at": "q = (2/5, 1/5, 1/5)", "equivalent_wavevectors": 24, "frequency_cm-1": 60, "speed_km_per_s": 2.9, "lifetime_ps": 11, "percent_of_heat": 4.6}, {"branch": 2, "at": "q = (2/5, 1/5, 0)", "equivalent_wavevectors": 24, "frequency_cm-1": 60, "speed_km_per_s": 2.9, "lifetime_ps": 9.8, "percent_of_heat": 4.2}, {"branch": 3, "at": "q = (1/5, 0, 0)", "equivalent_wavevectors": 6, "frequency_cm-1": 41, "speed_km_per_s": 5.1, "lifetime_ps": 7.0, "percent_of_heat": 3.5}], "heat_capacity_weighted_anharmonic_linewidth_percent_of_frequency": 4.8, "cubic_forces_at_classical_thermal_displacements_percent_of_harmonic": 22, "four_phonon_percent_of_heat_carrying_phonons_scattering": 16, "tunnelling_percent_of_conductivity": 19}, "structure": {"cell": {"a": 8.591}, "sites": [["Li", "8e", 0.1717, 0.1717, 0.1717], ["Al", "6c", 0.25, 0.5, 0], ["Ge", "6d", 0.25, 0, 0.5], ["O", "24i", 0.1002, 0.3634, 0.6371], ["Cl", "2a", 0, 0, 0]], "relaxed_in": "r²SCAN", "starting_structure": "a calculated one from the Materials Project"}, "ground_state": {"method": "r²SCAN", "program": "dft", "energy_above_hull_meV_per_atom": 12, "magnetic_order": "none"}, "notes_on_the_results": {"notes": ["The conductivity would be 16% higher without four-phonon scattering, and unchanged in the relaxation-time approximation.", "Our own correction for the longest sound waves, which phono3py's mesh samples poorly, gives 15% of the conductivity.", "The grains' walls are taken to scatter every phonon. The conductivity in grains includes 0.71 W/(m K) of tunnelling, which was calculated again with the walls' scattering added to the modes' widths.", "Tunnelling isn't calculated again for the mean values without four-phonon scattering and with one isotope of each element, but is held at 0.71 W/(m K).", "By the fitted force constants, the lowest optical mode at Γ is 103 cm⁻¹, with 93% of its kinetic energy on Cl; and the lowest mode of the waves that double the cell, at M, is 60 cm⁻¹, with 46% of its kinetic energy on Ge, 35% on O and 16% on Al. A mode can be low because its atoms are heavy, so these shares needn't show which atom is held most loosely.", "At 600 K its phonons are strongly damped. Heat then also shifts their frequencies, which is left out, and can change the value by a third or more.", "A separate calculation of its harmonic spectrum, by frozen waves, found no imaginary mode at its own wavevectors."]}, "run_times": {"this_property": ["Drawing of randomly displaced supercells: 5 s on 4 vCPUs (AMD EPYC).", "r²SCAN single point, 36 runs: from 8 s (184 atoms, 1 k-point) to 46 s (230 atoms, 4 k-points) on 16 vCPUs (AMD EPYC), summing to 10 min.", "r²SCAN DFPT permittivity and Born charges with their ground state (46 atoms, 3×3×3 k-mesh, further k-points of its own for the field's response): 27 s on 16 vCPUs (AMD EPYC).", "phono3py and FourPhonon, phonon Boltzmann transport with three-phonon scattering and randomly sampled four-phonon processes, after a fit of force constants to given forces (46 atoms, 125 three-phonon q-points): 4.4 min on 16 vCPUs (AMD EPYC).", "Together these used 4.0 vCPU-hours."]}}